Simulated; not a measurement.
{"formula": "PbS2O3", "space_group": "Pbca", "property": "effective masses", "method": {"name": "r²SCAN+rVV10 without spin–orbit coupling or phonons, as the bare bands' conductivity masses, averaged over each edge's carriers at 300 K", "program": "The DFT code and BoltzTraP2 26.3.1"}, "notes": ["The layers lie in the ac plane.", "A carrier's mass is the harmonic mean over directions.", "The distance to the next band is the least at one k-point, among the states within 0.1 eV of the edge.", "Spin–orbit coupling on its heavy atoms can change the masses markedly.", "Coordinates of k are in the reciprocal axes of the conventional cell.", "The remaining notes are on the crystal's structure and ground state.", "The gap in r²SCAN+rVV10 is typically 20 to 30% too narrow, by our tests.", "With spin–orbit coupling a gap in r²SCAN+rVV10 is usually too narrow, so it needn't be nearer the real one than the gap without."], "caution": "Some of these results are doubtful; see the notes after them.", "values": {"electron_mass_mₑ": 1.4, "electron_masses_by_direction_mₑ": {"along c": 1.0, "along a": 1.2, "along b": 2.6}, "electron_mass_within_layers_mₑ": 1.1, "electron_density_of_states_mass_mₑ": 3.7, "effective_density_of_conduction_states_at_300_K_per_cm3": 1.8e+20, "conduction_bottom_at": "near k = (0.25, 0, 0.31)", "distance_to_the_next_conduction_band_eV": 0.0, "hole_mass_mₑ": 5.6, "hole_masses_by_direction_mₑ": {"along a": 4.2, "along c": 5.9, "along b": 7.8}, "hole_mass_within_layers_mₑ": 4.9, "hole_density_of_states_mass_mₑ": 9.4, "effective_density_of_valence_states_at_300_K_per_cm3": 7.3e+20, "valence_top_at": "near k = (0, 0.5, 0.14)", "distance_to_the_next_valence_band_eV": 0.0}, "structure": {"cell": {"a": 6.865, "b": 16.061, "c": 7.136}, "sites": [["Pb", "8c", 0.1592, 0.1203, 0.0199], ["S", "8c", 0.1641, 0.1047, 0.4977], ["S", "8c", 0.2014, 0.7071, 0.3863], ["O", "8c", 0.0355, 0.0698, 0.3518], ["O", "8c", 0.0497, 0.1288, 0.663], ["O", "8c", 0.1768, 0.5462, 0.5446]], "relaxed_in": "r²SCAN+rVV10", "starting_structure": "a calculated one from the Materials Project"}, "ground_state": {"method": "r²SCAN+rVV10", "program": "dft", "energy_above_hull_meV_per_atom": 81, "magnetic_order": "none"}, "notes_on_the_results": {"notes": ["The valence band comes within 0.02 eV of its top at Γ too.", "Two bands meet at the valence top, to within 5 meV.", "With spin–orbit coupling the conduction bottom is at Γ, so the electrons' masses may differ from these.", "The remaining notes are on the crystal's structure and ground state.", "The ground state's band edges weren't searched for again with spin–orbit coupling, so its gap with that may be too wide."], "on_the_method": {"known_error": "We have no test on bands as narrow as its holes', whose masses depend strongly on the functional, and whose real carriers often hop as small polarons."}}, "run_times": {"this_property": ["r²SCAN+rVV10 single point with band energies, 7 runs (48 atoms, 18 k-points): from 13 s (bands at 2 k-points) to 2.2 min (bands at 320 k-points) on 16 vCPUs (AMD EPYC), summing to 8.7 min.", "BoltzTraP2, band interpolation and Boltzmann transport (48 atoms, 19 bands, 619 irreducible k-points): 12 s on 4 vCPUs (AMD EPYC).", "Together these used 2.3 vCPU-hours."]}}